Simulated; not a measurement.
{"formula": "Y2ScCu2", "space_group": "P4/mbm", "property": "plasma frequency and Fermi velocity", "method": {"name": "r²SCAN", "program": "The DFT code and BoltzTraP2 26.3.1", "known_error": "In our tests on 28 metals, its plasma frequencies missed the measured ones by 13% in the median and were mostly too high, most of all in the magnets Fe and FeSn, at 1.7 and 2.6 times the measured."}, "notes": ["BoltzTraP2 interpolated the bands from 252 irreducible k-points. The sums over the Fermi surface are at 300 K, without spin–orbit coupling. The plasma frequency is Drude's, unscreened. All electrons are taken to have one mean free path λ, which isn't calculated. Correlations that make electrons heavier are left out.", "These are the figures of the magnetic order that is given, and can change much with that order.", "The remaining notes are on the crystal's structure and ground state.", "r²SCAN can give a metal moments that are too large, or that the real one lacks, and can choose the wrong order."], "caution": "The crystal's structure or ground state is in some doubt; see the notes after the results.", "values": {"plasma_frequency_eV": 2.48, "rms_fermi_velocity_1e5_m_per_s": 2.4, "resistivity_times_mean_free_path_1e-16_ohm_m2": 20.9, "lowest_plasma_frequency_eV": 2.23, "highest_plasma_frequency_eV": 2.92, "resistivity_times_mean_free_path_along_best_axis_1e-16_ohm_m2": 15.7, "resistivity_times_mean_free_path_along_worst_axis_1e-16_ohm_m2": 25.0, "spin_polarisation_of_current_percent": -1}, "structure": {"cell": {"a": 7.707, "c": 3.74}, "sites": [["Y", "4g", 0.1672, 0.6672, 0], ["Sc", "2b", 0, 0, 0.5], ["Cu", "4h", 0.3752, 0.8752, 0.5]], "relaxed_in": "r²SCAN", "starting_structure": "a calculated one from the Alexandria database"}, "ground_state": {"method": "r²SCAN", "program": "dft", "energy_above_hull_meV_per_atom": 69, "magnetic_order": "ferromagnetic", "kind_of_order_is_decided_in_this_method": false}, "notes_on_the_results": {"notes": ["The plasma frequency is 2.23 eV in the ab plane and 2.92 along c, with a root mean square of 2.48.", "The resistivity times λ is 25.0 × 10⁻¹⁶ Ω m² in the ab plane and 15.7 along c, with a harmonic mean of 20.9.", "The mean plasma frequency is 1.74 eV for the majority spin and 1.76 eV for the minority spin, which add in squares. In these sums the two spins have 0.51 and 0.40 states per eV and atom, with root-mean-square velocities of 2.26 and 2.57 × 10⁵ m/s. With one relaxation time, the current's spin polarisation is 1%, in favour of the minority spin.", "The remaining notes are on the crystal's structure and ground state.", "Started from a learned potential's guess instead, DFT relaxes the crystal into another form, with space group P4/mbm and 22.05 Å³ per atom, which is 17 meV per atom lower, and which the energy above the hull doesn't count."]}, "run_times": {"this_property": ["r²SCAN single point with band energies, 5 runs (10 atoms, 400 k-points, spin-polarised): from 14 s (bands at 48 k-points) to 28 s (bands at 320 k-points) on 16 vCPUs (AMD EPYC), summing to 1.7 min.", "BoltzTraP2, band interpolation and Boltzmann transport, 3 runs (10 atoms, 22 bands): from 4 s (48 irreducible k-points) to 6 s (252 irreducible k-points) on 4 vCPUs (AMD EPYC), summing to 15 s.", "Together these used 28 vCPU-minutes."]}}